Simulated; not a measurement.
{"formula": "CrPd9Sn2", "space_group": "P4/mmm", "property": "orbital make-up of the electronic states", "method": {"name": "r²SCAN, with Löwdin's projections of the states", "program": "our DFT code", "known_error": "In our tests on 61 crystals, our DFT code and VASP agreed within 0.05 eV on a centre and 1 point on a share nine times in ten, but another choice of orbitals often changes a share by 10 to 60% of itself, and typically moves a centre by 0.1 eV, or by 0.3 for an early metal's d and 0.7 for a metal's p."}, "notes": ["Our DFT code projects the states on free atoms' orbitals, made orthogonal by Löwdin's method, and our own script averages over energy, so counts and shares are approximate.", "A shell's centre is the mean energy of the middle 80% of its filled states, over all its element's atoms, and its marks are the means around their 10% and 90% points. Its count includes its share of the bonds, so a formally empty shell has one too.", "Energies are from the Fermi level, and states are counted down to −12 eV, or −17 for Cr 3d, Sn 5s and Sn 5p. A shell may have gaps between its marks, so its centre is a mean and needn't be a level. Weight in a distant band can pull a mark far out, and the centre too.", "Densities of states are of both spins, and are converged to about 5%, except beside narrow peaks and in dips. Those at the Fermi level are averaged over about 0.1 eV, so beside a steep edge they take in its tail.", "The rest of the states lies in shells that aren't named, such as most elements' outer s, or in no orbital, as between the atoms. Most metals' empty p shells aren't projected on, so their neighbours' counts and shares take in part of that weight.", "These states are calculated without spin–orbit coupling, which would split Sn 5p.", "The remaining notes are on the crystal's structure and ground state.", "r²SCAN puts the magnetic metals Cr, Fe and Co too low in energy beside many of their compounds, so one that has been made can seem unstable, most of all where that element is among its competing phases.", "r²SCAN can give a metal moments that are too large, or that the real one lacks, and can choose the wrong order."], "values": {"filled_shells": {"Cr 3d": {"electrons_per_atom": 4.8, "centre_eV": -1.8, "lower_mark_eV": -4.2, "upper_mark_eV": -0.3}, "Pd 4d": {"electrons_per_atom": 9.4, "centre_eV": -2.78, "lower_mark_eV": -4.7, "upper_mark_eV": -0.9}, "Sn 5s": {"electrons_per_atom": 1.4, "centre_eV": -7.76, "lower_mark_eV": -9.6, "upper_mark_eV": -1.1}, "Sn 5p": {"electrons_per_atom": 2.4, "centre_eV": -4.36, "lower_mark_eV": -5.9, "upper_mark_eV": -1.5}}, "states_at_the_fermi_level_per_eV_per_atom": 0.7, "mean_states_per_eV_per_atom_in_ranges_from_the_fermi_level": {"−1.5 to 0 eV": 1.16, "−0.3 to 0 eV": 0.76, "0 to 0.3 eV": 0.52, "0 to 1.5 eV": 0.36}, "shares_at_the_fermi_level_percent": {"Pd 4d": 58, "Cr 3d": 25, "Sn 5p": 7, "Sn 5s": 2, "the rest": 8}, "states_at_the_fermi_level_per_eV_per_atom_of_its_element": {"Cr 3d": 2.09, "Pd 4d": 0.54, "Sn 5s": 0.07, "Sn 5p": 0.3}}, "structure": {"cell": {"a": 3.982, "c": 11.818}, "sites": [["Cr", "1a", 0, 0, 0], ["Pd", "1c", 0.5, 0.5, 0], ["Pd", "2e", 0, 0.5, 0.5], ["Pd", "2h", 0.5, 0.5, 0.3307], ["Pd", "4i", 0, 0.5, 0.1614], ["Sn", "2g", 0, 0, 0.3296]], "relaxed_in": "r²SCAN", "starting_structure": "a calculated one from the Alexandria database"}, "ground_state": {"method": "r²SCAN", "program": "our DFT code", "energy_above_hull_meV_per_atom": 20, "magnetic_order": "antiferromagnetic"}, "notes_on_the_results": {"notes": ["Within 1.5 eV of the Fermi level the density of states, per eV and atom and averaged over about 0.1 eV, is highest (1.88) at the lower end of that range. Within 1.5 eV of the Fermi level it is lowest (0.24) at +0.70 eV."]}, "run_times": {"this_property": ["Our DFT code, r²SCAN single point with density of states (24 atoms, 147 k-points, 864-point k-mesh for the density of states, spin-polarised): 2.2 min on 16 vCPUs (AMD EPYC)."]}}